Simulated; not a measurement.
{"formula": "NdTbH2I4", "space_group": "P-6m2", "property": "band gap", "method": {"name": "HSE06, without phonons or spin–orbit coupling, but for the values that name the coupling", "program": "our DFT code", "known_error": "In our tests on six semiconductors with 4f electrons in the core, HSE06's gap was narrower than the measured one, mostly an edge of absorption, by 0.35 eV on average and by up to 0.6."}, "notes": ["HSE06's band edges were sought on its k-mesh, at points where the ground state's bands lie at or near their edges, and where its own levels pointed to a narrower gap. So a place that symmetry doesn't fix is usually taken from those bands, and is only rough.", "Real 4f levels can lie within the gap, and absorb light below it.", "Coordinates of k are in the reciprocal axes of the conventional cell.", "The remaining notes are on the crystal's structure and ground state.", "Nd and Tb are calculated as trivalent, with their 4f electrons held in the core, so those moments and levels are left out. Their PAW files are pslibrary's, regenerated with an added f projector that was set by agreement with VASP.", "The ground state's values with spin–orbit coupling are our DFT code's without it, plus the changes that VASP finds in r²SCAN, since our DFT code can't add it with our PAW files that hold 4f electrons in the core."], "caution": "The crystal's structure or ground state is in some doubt; see the notes after the results.", "values": {"band_gap_eV": 3.56, "gap_type": "indirect", "valence_top_at": "Γ", "conduction_bottom_at": "near k = (0.14, 0.11, 0)", "least_direct_gap_eV": 3.8, "least_direct_gap_at": "near k = (0.1, 0, 0)", "band_gap_with_spin_orbit_eV": 3.41, "least_direct_gap_with_spin_orbit_eV": 3.68}, "structure": {"cell": {"a": 4.051, "c": 15.491}, "sites": [["Nd", "1a", 0, 0, 0], ["Tb", "1b", 0, 0, 0.5], ["H", "1c", "1/3", "2/3", 0], ["H", "1f", "2/3", "1/3", 0.5], ["I", "2h", "1/3", "2/3", 0.365], ["I", "2i", "2/3", "1/3", 0.1409]], "relaxed_in": "r²SCAN+rVV10", "starting_structure": "a calculated one from the Open Quantum Materials Database"}, "ground_state": {"method": "r²SCAN+rVV10", "program": "our DFT code", "energy_above_hull_meV_per_atom": 4, "band_gap_eV": 3.11, "band_gap_with_spin_orbit_eV": 2.96, "magnetic_order_without_4f_moments": "none"}, "notes_on_the_results": {"notes": ["The gap with spin–orbit coupling is HSE06's, less the 0.15 eV that the coupling takes from the gap in VASP's r²SCAN on this structure. That is only an estimate, and may be too wide, since VASP's band edges weren't searched for. The least direct gap with it is estimated in the same way. The coupling can't be added in our DFT code, since our PAW files with 4f electrons in the core are only scalar-relativistic.", "The remaining notes are on the crystal's structure and ground state.", "The ground state's band edges weren't searched for again with spin–orbit coupling, so its gap with that may be too wide."]}, "run_times": {"this_property": ["Our DFT code, HSE06 single point with band energies (8 atoms, 50 k-points, bands at 3 k-points): 46 s on 16 vCPUs (Intel Xeon)."]}}